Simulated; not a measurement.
{"formula": "TlAgTeO3", "space_group": "Iba2", "property": "Raman spectrum", "method": {"name": "harmonic modes at Γ, from force constants by displacements in r²SCAN+rVV10, and Born charges and Raman tensors by perturbation theory in r²SCAN, with Placzek's formula for a powder's areas at 532 nm and 300 K, off resonance", "program": "The DFT code, with our own scripts for the modes, their symmetries and their areas", "known_error": "In our tests on 40 insulators, half of 110 measured Raman lines were met within 1.4%, and nine in ten within 7%; the line of largest area was the one that is measured strongest in 8 of 10 crystals (whose spectra we took from memory), and no efficiency was set against a measured one."}, "notes": ["Strongest means of largest area. Widths aren't calculated, and a narrow line may stand taller.", "Only a few kinds of bond are examined in naming a mode's motion, so it may also stretch others.", "Polar modes are given at their transverse frequencies, with only the Raman area that is scattered within about 15 cm⁻¹ of those. Their longitudinal and oblique waves scatter at other frequencies, and are left out of the lines, the total and the shares.", "The vibrations are calculated without spin–orbit coupling, which can shift them with such heavy atoms.", "Stability away from Γ wasn't calculated.", "The remaining notes are on the crystal's structure and ground state.", "r²SCAN+rVV10 puts Cu's and Ag's filled d levels too high, so such a compound's gap is typically 0.8 to 1.5 eV too narrow, and can close.", "With spin–orbit coupling a gap in r²SCAN+rVV10 is usually too narrow, so it needn't be nearer the real one than the gap without."], "caution": "Some of these results are doubtful; see the notes after them.", "values": {"lines_allowed_by_symmetry": 69, "strongest_line_cm-1": 727, "strongest_line_percent_of_area": 35, "strongest_line_efficiency_1e-9_per_cm_per_sr": 1200, "total_efficiency_1e-9_per_cm_per_sr": 3400, "lines": [{"frequency_cm-1": 27, "symmetry": "B2", "area_percent_of_strongest": null, "kinetic_energy_and_motion": "Te 38%, Ag 27%, Tl 23%"}, {"frequency_cm-1": 32, "symmetry": "A2", "area_percent_of_strongest": null, "kinetic_energy_and_motion": "Ag 59%, Tl 29%"}, {"frequency_cm-1": 36, "symmetry": "A2", "area_percent_of_strongest": null, "kinetic_energy_and_motion": "Ag 40%, Tl 28%, Te 23%"}, {"frequency_cm-1": 37, "symmetry": "A1", "area_percent_of_strongest": null, "kinetic_energy_and_motion": "Ag 67%, Tl 20%"}, {"frequency_cm-1": 37, "symmetry": "B1", "area_percent_of_strongest": null, "kinetic_energy_and_motion": "Tl 41%, Ag 36%"}, {"frequency_cm-1": 40, "symmetry": "B1", "area_percent_of_strongest": null, "kinetic_energy_and_motion": "Ag 36%, Te 36%, Tl 17%"}, {"frequency_cm-1": 40, "symmetry": "A2", "area_percent_of_strongest": null, "kinetic_energy_and_motion": "Tl 74%"}, {"frequency_cm-1": 40, "symmetry": "B2", "area_percent_of_strongest": null, "kinetic_energy_and_motion": "Ag 73%"}, {"frequency_cm-1": 48, "symmetry": "A1", "area_percent_of_strongest": null, "kinetic_energy_and_motion": "Tl 57%, Ag 25%"}, {"frequency_cm-1": 48, "symmetry": "A2", "area_percent_of_strongest": null, "kinetic_energy_and_motion": "Tl 48%, Ag 23%, Te 21%"}, {"frequency_cm-1": 49, "symmetry": "B1", "area_percent_of_strongest": null, "kinetic_energy_and_motion": "Tl 49%, Ag 46%"}, {"frequency_cm-1": 51, "symmetry": "B2", "area_percent_of_strongest": 1, "kinetic_energy_and_motion": "Tl 57%, Ag 31%"}, {"frequency_cm-1": 53, "symmetry": "A1", "area_percent_of_strongest": 5, "kinetic_energy_and_motion": "Ag 51%, Tl 28%"}, {"frequency_cm-1": 57, "symmetry": "B1", "area_percent_of_strongest": 1, "kinetic_energy_and_motion": "Tl 58%, Ag 37%"}, {"frequency_cm-1": 59, "symmetry": "B2", "area_percent_of_strongest": "<1", "kinetic_energy_and_motion": "Tl 70%, Ag 19%"}, {"frequency_cm-1": 63, "symmetry": "A2", "area_percent_of_strongest": 7, "kinetic_energy_and_motion": "Ag 58%, Tl 27%"}, {"frequency_cm-1": 66, "symmetry": "A1", "area_percent_of_strongest": 2, "kinetic_energy_and_motion": "Tl 61%, Ag 22%"}, {"frequency_cm-1": 66, "symmetry": "B2", "area_percent_of_strongest": "<1", "kinetic_energy_and_motion": "Tl 67%, Ag 28%"}, {"frequency_cm-1": 70, "symmetry": "B1", "area_percent_of_strongest": "<1", "kinetic_energy_and_motion": "Tl 50%, Ag 35%"}, {"frequency_cm-1": 71, "symmetry": "A1", "area_percent_of_strongest": 10, "kinetic_energy_and_motion": "Tl 52%, Ag 24%"}, {"frequency_cm-1": 77, "symmetry": "A2", "area_percent_of_strongest": 1, "kinetic_energy_and_motion": "Tl 43%, Ag 38%"}, {"frequency_cm-1": 88, "symmetry": "A2", "area_percent_of_strongest": "<1", "kinetic_energy_and_motion": "Te 57%, Tl 21%, O 16%; shifts TeO₃ groups"}, {"frequency_cm-1": 92, "symmetry": "A1", "area_percent_of_strongest": 2, "kinetic_energy_and_motion": "Te 36%, Ag 31%, Tl 20%"}, {"frequency_cm-1": 93, "symmetry": "B1", "area_percent_of_strongest": "<1", "kinetic_energy_and_motion": "Te 46%, O 24%, Ag 18%"}, {"frequency_cm-1": 93, "symmetry": "A2", "area_percent_of_strongest": "<1", "kinetic_energy_and_motion": "Te 44%, O 32%, Tl 24%"}, {"frequency_cm-1": 99, "symmetry": "B2", "area_percent_of_strongest": "<1", "kinetic_energy_and_motion": "Te 40%, Ag 35%, Tl 16%"}, {"frequency_cm-1": 101, "symmetry": "B1", "area_percent_of_strongest": 2, "kinetic_energy_and_motion": "Te 43%, O 26%, Tl 23%; shifts TeO₃ groups"}, {"frequency_cm-1": 112, "symmetry": "A1", "area_percent_of_strongest": 8, "kinetic_energy_and_motion": "Te 62%, Ag 18%, O 17%; shifts TeO₃ groups"}, {"frequency_cm-1": 112, "symmetry": "A2", "area_percent_of_strongest": "<1", "kinetic_energy_and_motion": "Te 47%, Ag 37%; shifts TeO₃ groups"}, {"frequency_cm-1": 115, "symmetry": "B2", "area_percent_of_strongest": 2, "kinetic_energy_and_motion": "Te 65%, O 25%; shifts TeO₃ groups"}, {"frequency_cm-1": 119, "symmetry": "B1", "area_percent_of_strongest": 4, "kinetic_energy_and_motion": "Te 39%, Ag 34%, O 23%"}, {"frequency_cm-1": 124, "symmetry": "B2", "area_percent_of_strongest": 2, "kinetic_energy_and_motion": "Ag 39%, Te 33%, O 26%"}, {"frequency_cm-1": 124, "symmetry": "A1", "area_percent_of_strongest": 10, "kinetic_energy_and_motion": "O 40%, Te 39%"}, {"frequency_cm-1": 152, "symmetry": "B1", "area_percent_of_strongest": 6, "kinetic_energy_and_motion": "O 79%; turns TeO₃ groups"}, {"frequency_cm-1": 154, "symmetry": "A2", "area_percent_of_strongest": "<1", "kinetic_energy_and_motion": "O 80%; turns TeO₃ groups"}, {"frequency_cm-1": 156, "symmetry": "A1", "area_percent_of_strongest": 18, "kinetic_energy_and_motion": "O 78%; turns TeO₃ groups"}, {"frequency_cm-1": 159, "symmetry": "B2", "area_percent_of_strongest": 4, "kinetic_energy_and_motion": "O 85%; turns TeO₃ groups"}, {"frequency_cm-1": 184, "symmetry": "A2", "area_percent_of_strongest": "<1", "kinetic_energy_and_motion": "O 91%; turns TeO₃ groups"}, {"frequency_cm-1": 184, "symmetry": "B2", "area_percent_of_strongest": "<1", "kinetic_energy_and_motion": "O 91%; turns TeO₃ groups"}, {"frequency_cm-1": 185, "symmetry": "A1", "area_percent_of_strongest": 3, "kinetic_energy_and_motion": "O 81%, Ag 16%; turns TeO₃ groups"}, {"frequency_cm-1": 193, "symmetry": "B1", "area_percent_of_strongest": "<1", "kinetic_energy_and_motion": "O 81%; turns TeO₃ groups"}, {"frequency_cm-1": 206, "symmetry": "A1", "area_percent_of_strongest": "<1", "kinetic_energy_and_motion": "O 83%; turns TeO₃ groups"}, {"frequency_cm-1": 211, "symmetry": "B1", "area_percent_of_strongest": "<1", "kinetic_energy_and_motion": "O 85%; turns TeO₃ groups"}, {"frequency_cm-1": 222, "symmetry": "B2", "area_percent_of_strongest": "<1", "kinetic_energy_and_motion": "O 79%, Ag 17%; turns TeO₃ groups"}, {"frequency_cm-1": 225, "symmetry": "A2", "area_percent_of_strongest": 2, "kinetic_energy_and_motion": "O 79%, Ag 17%; turns TeO₃ groups"}, {"frequency_cm-1": 293, "symmetry": "B2", "area_percent_of_strongest": 2, "kinetic_energy_and_motion": "O 92%; bends TeO₃ groups"}, {"frequency_cm-1": 296, "symmetry": "A2", "area_percent_of_strongest": 4, "kinetic_energy_and_motion": "O 93%; bends TeO₃ groups"}, {"frequency_cm-1": 298, "symmetry": "A1", "area_percent_of_strongest": 1, "kinetic_energy_and_motion": "O 94%; bends TeO₃ groups"}, {"frequency_cm-1": 306, "symmetry": "B1", "area_percent_of_strongest": "<1", "kinetic_energy_and_motion": "O 95%; bends TeO₃ groups"}, {"frequency_cm-1": 313, "symmetry": "B1", "area_percent_of_strongest": 4, "kinetic_energy_and_motion": "O 93%; bends TeO₃ groups"}, {"frequency_cm-1": 314, "symmetry": "A1", "area_percent_of_strongest": 3, "kinetic_energy_and_motion": "O 94%; bends TeO₃ groups"}, {"frequency_cm-1": 315, "symmetry": "B2", "area_percent_of_strongest": 6, "kinetic_energy_and_motion": "O 92%; bends TeO₃ groups"}, {"frequency_cm-1": 320, "symmetry": "A2", "area_percent_of_strongest": "<1", "kinetic_energy_and_motion": "O 93%; bends TeO₃ groups"}, {"frequency_cm-1": 338, "symmetry": "B1", "area_percent_of_strongest": 1, "kinetic_energy_and_motion": "O 88%; bends TeO₃ groups"}, {"frequency_cm-1": 344, "symmetry": "B2", "area_percent_of_strongest": "<1", "kinetic_energy_and_motion": "O 92%; bends TeO₃ groups"}, {"frequency_cm-1": 357, "symmetry": "A1", "area_percent_of_strongest": 1, "kinetic_energy_and_motion": "O 90%; bends TeO₃ groups"}, {"frequency_cm-1": 358, "symmetry": "A2", "area_percent_of_strongest": 1, "kinetic_energy_and_motion": "O 90%; bends TeO₃ groups"}, {"frequency_cm-1": 627, "symmetry": "A2", "area_percent_of_strongest": "<1", "kinetic_energy_and_motion": "O 88%; stretches Te–O antisymmetrically"}, {"frequency_cm-1": 629, "symmetry": "B2", "area_percent_of_strongest": 2, "kinetic_energy_and_motion": "O 88%; stretches Te–O antisymmetrically"}, {"frequency_cm-1": 632, "symmetry": "B1", "area_percent_of_strongest": 1, "kinetic_energy_and_motion": "O 88%; stretches Te–O antisymmetrically"}, {"frequency_cm-1": 636, "symmetry": "A1", "area_percent_of_strongest": 21, "kinetic_energy_and_motion": "O 89%; stretches Te–O antisymmetrically"}, {"frequency_cm-1": 645, "symmetry": "A2", "area_percent_of_strongest": "<1", "kinetic_energy_and_motion": "O 88%; stretches Te–O antisymmetrically"}, {"frequency_cm-1": 647, "symmetry": "A1", "area_percent_of_strongest": 19, "kinetic_energy_and_motion": "O 87%; stretches Te–O antisymmetrically"}, {"frequency_cm-1": 660, "symmetry": "B1", "area_percent_of_strongest": 3, "kinetic_energy_and_motion": "O 88%; stretches Te–O antisymmetrically"}, {"frequency_cm-1": 674, "symmetry": "B2", "area_percent_of_strongest": 2, "kinetic_energy_and_motion": "O 88%; stretches Te–O antisymmetrically"}, {"frequency_cm-1": 708, "symmetry": "A2", "area_percent_of_strongest": 4, "kinetic_energy_and_motion": "O 92%; stretches Te–O symmetrically"}, {"frequency_cm-1": 708, "symmetry": "B1", "area_percent_of_strongest": 5, "kinetic_energy_and_motion": "O 93%; stretches Te–O symmetrically"}, {"frequency_cm-1": 711, "symmetry": "B2", "area_percent_of_strongest": 8, "kinetic_energy_and_motion": "O 93%; stretches Te–O symmetrically"}, {"frequency_cm-1": 727, "symmetry": "A1", "area_percent_of_strongest": 100, "kinetic_energy_and_motion": "O 92%; stretches Te–O symmetrically"}], "optical_modes_by_where_symmetry_allows_them": {"Raman": "18A2", "Raman and infrared": "17A1 + 17B1 + 17B2"}, "mean_electronic_permittivity": 5.41}, "structure": {"cell": {"a": 11.119, "b": 14.885, "c": 5.036}, "sites": [["Tl", "8c", 0.1172, 0.0915, 0], ["Ag", "8c", 0.1138, 0.2385, 0.4719], ["Te", "8c", 0.133, 0.3961, 0.9539], ["O", "8c", 0.1082, 0.2721, -0.0046], ["O", "8c", 0.1532, 0.3941, 0.5825], ["O", "8c", 0.2019, 0.0995, 0.536]], "relaxed_in": "r²SCAN+rVV10", "starting_structure": "a calculated one from the Materials Project"}, "ground_state": {"method": "r²SCAN+rVV10", "program": "dft", "energy_above_hull_meV_per_atom": 50, "magnetic_order": "none"}, "notes_on_the_results": {"notes": ["Its lines under 50 cm⁻¹ aren't counted among the strongest, in the shares or in the efficiencies. They lie close to the laser's own line, and their areas go nearly as the inverse square of an unsure frequency. As calculated, and in percent of the strongest line above 50 cm⁻¹, those areas are 4 at 27, 2 at 32, under 1 at 36, 10 at 37, 1 at 37, under 1 at 40, under 1 at 40, 2 at 40, under 1 at 48, 3 at 48 and under 1 at 49 cm⁻¹.", "In the vibration at 727 cm⁻¹, with the largest move of an atom taken as 0.1 Å, the first-order changes of length include +0.05 to +0.11 Å for Te–O (1.88 Å long) and −0.04 to −0.01 Å for Ag–O (2.31 to 2.68 Å long, and changing most at 2.31).", "For the three strongest lines above 50 cm⁻¹, the sites with at least 15% of the kinetic energy are: O3 (42%) and O1 (41%) in the A1 line at 727 cm⁻¹; O2 (78%) in the A1 line at 636 cm⁻¹; O3 (47%) and O1 (36%) in the A1 line at 647 cm⁻¹. An element's sites are numbered in the structure's order.", "With a least direct gap of only 2.59 eV in r²SCAN+rVV10, the Raman strengths are rough, and in our test a gap of 1.2 eV gave ZnO the wrong strongest line. They grow fast as a gap narrows, so any error in the gap shows in them, and a laser of 2.33 eV that is near the real gap, or above it, gives other strengths, by resonance.", "The remaining notes are on the crystal's structure and ground state.", "The ground state's band edges weren't searched for again with spin–orbit coupling, so its gap with that may be too wide."]}, "run_times": {"this_property": ["r²SCAN+rVV10 finite-difference Γ-point phonons with their ground state (24 atoms, 40 k-points): 8.8 min on 16 vCPUs (Intel Xeon).", "r²SCAN DFPT permittivity and Born charges with their ground state (24 atoms, 40 k-points, further k-points of its own for the field's response): 74 s on 16 vCPUs (Intel Xeon).", "r²SCAN DFPT Raman tensors and χ⁽²⁾ with their ground state (24 atoms, 24 k-points, 81-point k-mesh for the density and further k-points of its own for the field's response): 5.2 min on 16 vCPUs (Intel Xeon).", "Together these used 4.1 vCPU-hours."]}}